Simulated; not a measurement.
{"formula": "Mg4CdS5", "space_group": "I-4m2", "property": "point defect", "of": {"defect": "interstitial H"}, "method": {"name": "HSE06 supercell at one k-point, with the atoms held where r²SCAN left them after a search in PBEsol, and corrected for its size", "program": "VASP 6.6.1, with our DFT code for the band gap and the permittivities, and pydefect 0.10.1 for the correction", "known_error": "Hydrogen's levels were 0.09 eV from measured ones on average in eight semiconductors, though in wide gaps it came out deep where a shallow state is also seen."}, "notes": ["Charges from +1 to −1 were calculated, in a supercell of 90 atoms whose images lie 12.1 Å apart. There, at one mean-value k-point, away from Γ, VASP relaxed eleven defect structures with PBEsol, and then, with r²SCAN, the best at each charge that the defect held. A relaxation stops, often at its first step in the second functional, once it is predicted to gain under 4 meV more in the first or 8 meV in the second, and that gain is counted. One that runs out of steps may have up to 50 meV left. The size correction (after Kumagai and Oba) uses a static permittivity of 6.7 to 6.8 by axis.", "Only its likeliest places were calculated, so a lower one may have been missed. Only the nearest neighbours are listed, so longer bonds may be left out.", "The remaining notes are on the crystal's structure and ground state.", "The gap in r²SCAN is typically 20 to 30% too narrow, by our tests."], "caution": "Some of these results are doubtful; see the notes after them.", "structure": {"cell": {"a": 4.037, "c": 28.479}, "sites": [["Mg", "4e", 0, 0, 0.2009], ["Mg", "4e", 0, 0, 0.3974], ["Cd", "2a", 0, 0, 0], ["S", "2c", 0, 0.5, 0.25], ["S", "4f", 0, 0.5, 0.054], ["S", "4f", 0, 0.5, 0.6518]], "relaxed_in": "r²SCAN", "starting_structure": "a calculated one, made by putting other elements into a structure from the Materials Project or the Crystallography Open Database and relaxing it with the learned potential PET-OMat"}, "values": {"host_band_gap_eV": 3.74, "stable_charges": [1, -1], "transition_levels": [{"charges": "+1/-1", "above_valence_band_eV": 2.34, "below_conduction_band_eV": 1.4}]}, "ground_state": {"method": "r²SCAN", "program": "our DFT code", "energy_above_hull_meV_per_atom": 27, "magnetic_order": "none"}, "notes_on_the_results": {"notes": ["VASP then ran HSE06 on four of the defect's structures and on the perfect cell, with the atoms held. Those are the states that were stable in r²SCAN or might become so, and the hybrid hasn't tested any other charge. The valence-band top is the perfect cell's highest level, moved by r²SCAN's step from its k-point to the true top, and the gap of 3.7 eV is HSE06's by our DFT code.", "As the Fermi level rises through the gap, the defect's charge goes from +1 to −1. (+1/−1) lies 2.34 eV above the valence-band top and 1.40 eV below the conduction-band bottom. It takes more than one electron at once (negative U), and there the charge 0 lies 0.85 eV higher.", "Counting from the valence-band top, the study from r²SCAN's energies, in the same gap, has (+1/−1) at 2.26 eV.", "At a charge of +1, it has 1 S at 1.37 Å. At a charge of −1, it has 4 Mg at 2.10 to 2.15 Å.", "HSE06 often makes so wide a gap too narrow, by a few tenths of an eV or, in the widest, by over 2 eV, so levels may lie further from one edge or both than is given, and one just inside the true gap may be missed.", "The remaining notes are on the crystal's structure and ground state.", "Another structure of this formula, one from Alexandria in space group P3m1, lies 6 meV per atom below the crystal."]}, "run_times": {"this_property": ["Our DFT code, r²SCAN single point (10 atoms, 49 k-points): 7 s on 4 vCPUs (AMD EPYC).", "Our DFT code, HSE06 single point (10 atoms, 25 k-points): 17 s on 16 vCPUs (AMD EPYC).", "Our DFT code, r²SCAN single point with band energies (10 atoms, 81 k-points, bands at 4 k-points): 8 s on 4 vCPUs (AMD EPYC).", "Our DFT code, r²SCAN DFPT Γ-point phonons, permittivity and Born charges with their ground state (10 atoms, 49 k-points, further k-points of its own for the field's response): 24 s on 16 vCPUs (AMD EPYC).", "pydefect, finite-size charge corrections, 20 runs: 2 to 4 s each on 4 vCPUs, summing to 62 s.", "Its runs, timed or not, include those on the perfect crystal, and the semilocal search for the defect's structures."]}}